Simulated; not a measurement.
{"formula": "Hf(SO4)2·4H2O", "space_group": "Fddd", "property": "electric field gradients and quadrupole couplings", "method": {"name": "r²SCAN+rVV10", "program": "dft", "known_error": "In our tests on 74 crystals, 83 quadrupole couplings of various elements lay typically 10% from the measured ones, and within 25% four times in five, though small ones can be far off."}, "notes": ["The gradients are for atoms at rest. Vzz is the tensor's principal value of largest size. A coupling is the size of eQVzz/h, for the isotope's tabulated quadrupole moment Q (Stone, IAEA, INDC(NDS)-0833, 2021). A site's number counts its element's sites in the structure's order.", "Spin–orbit coupling is left out, which can move the gradients at and beside Hf. In our tests it moved some heavy elements' by next to nothing, and Bi's in Bi₂Se₃ by over half.", "Our tests had no ²H. Where water or a CH₃, NH₃ or NH₄ group turns, a measured coupling is an average, and can be far smaller.", "The remaining notes are on the crystal's structure and ground state.", "The gap in r²SCAN+rVV10 is typically 20 to 30% too narrow, by our tests."], "structure": {"origin_choice": 2, "cell": {"a": 5.398, "b": 11.646, "c": 25.744}, "sites": [["Hf", "8a", 0.125, 0.125, 0.125], ["H", "32h", 0.0644, 0.2465, 0.9418], ["H", "32h", 0.1168, 0.3562, 0.2751], ["S", "16g", 0.125, 0.125, 0.4315], ["O", "32h", 0.0949, 0.3195, 0.3094], ["O", "32h", 0.0956, 0.0235, 0.8528], ["O", "32h", 0.0967, 0.3564, 0.7135]], "relaxed_in": "r²SCAN+rVV10", "starting_structure": "a measured one from the Crystallography Open Database"}, "values": {"sites": {"Hf": {"Vzz_1e21_V_per_m2": 14.9, "asymmetry": 0.68, "isotope": "177Hf", "quadrupole_coupling_size_MHz": 1214, "highest_NQR_line_MHz": 247}, "H1": {"Vzz_1e21_V_per_m2": 3.38, "asymmetry": 0.14, "isotope": "2H", "quadrupole_coupling_size_MHz": 0.234, "highest_NQR_line_MHz": 0.184}, "H2": {"Vzz_1e21_V_per_m2": 3.1, "asymmetry": 0.16, "isotope": "2H", "quadrupole_coupling_size_MHz": 0.214, "highest_NQR_line_MHz": 0.169}, "S": {"Vzz_1e21_V_per_m2": -1.64, "asymmetry": 0.37, "isotope": "33S", "quadrupole_coupling_size_MHz": 2.75, "highest_NQR_line_MHz": 1.41}, "O1": {"Vzz_1e21_V_per_m2": -14.4, "asymmetry": 0.48, "Vzz_axis": "at 89° to the line to its nearest atom, an H", "isotope": "17O", "quadrupole_coupling_size_MHz": 8.9, "highest_NQR_line_MHz": 2.56}, "O2": {"Vzz_1e21_V_per_m2": 14.8, "asymmetry": 0.17, "Vzz_axis": "towards a neighbouring S", "isotope": "17O", "quadrupole_coupling_size_MHz": 9.18, "highest_NQR_line_MHz": 2.74}, "O3": {"Vzz_1e21_V_per_m2": 13.4, "asymmetry": 0.18, "Vzz_axis": "towards a neighbouring S", "isotope": "17O", "quadrupole_coupling_size_MHz": 8.32, "highest_NQR_line_MHz": 2.48}}}, "ground_state": {"method": "r²SCAN+rVV10", "program": "dft", "energy_above_hull_meV_per_atom": 0, "magnetic_order": "none"}, "notes_on_the_results": {"notes": ["By Löwdin's projections, O1's p orbital along the axis of Vzz holds 1.92 electrons, and the two across it 1.56 each on average; O2's p orbital along the axis of Vzz holds 1.44 electrons, and the two across it 1.79 each on average; O3's p orbital along the axis of Vzz holds 1.44 electrons, and the two across it 1.78 each on average. These counts move charge from anions to cations, so they compare only between sites with like neighbours, and to about 0.03 electron. In our tests such counts followed large changes of a gradient, but not always those of about 10%."]}, "run_times": {"this_property": ["r²SCAN+rVV10 single point with electric field gradients (46 atoms, 120 k-points): 16 s on 16 vCPUs (AMD EPYC).", "r²SCAN+rVV10 single point (46 atoms, 120 k-points): 22 s on 16 vCPUs (AMD EPYC).", "Together these used 10 vCPU-minutes."]}}